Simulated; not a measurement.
{"step": "CH3N(CH)CH2* → CH3N(CH)CH* + H*", "face": "IrAl(110)", "about": "Part of a network of reactions for the thermal atomic layer deposition of IrAl on itself. The slab was cut from the crystal at rev-vdW-DF2's lattice (a = 3.006 Å), and is 6.5 Å thick, with its lowest 50% of atoms held and Al and Ir outermost. In rev-vdW-DF2 it had the lowest surface energy, by only 1 to 3%, of 8 endings of 5 low-index faces that aren't polar, each in its smallest cell, at chemical potentials midway between those of the film's equilibria with its two neighbouring solids. In rev-vdW-DF2's tests of this slab with Cl, CO and an adatom, a finer k-mesh than the energies' moved an energy of adsorption by up to 0.04 eV (2.2%), a wider cell (where the site was the same) by 0.02 eV (1.0%), and more held layers by 0.08 eV (4.1%), where the percentages are of those energies' mean size.", "method": "Plane-wave PAW DFT in our DFT code. rev-vdW-DF2 made the structures and vibrations, from starts that learned potentials proposed, and r²SCAN+rVV10, optB88-vdW and RPBE are single points on those structures. optB88-vdW is close kin to rev-vdW-DF2, so their agreement shows little, and RPBE has no dispersion, so it binds large fragments too weakly. A star marks what is adsorbed. Each fragment is alone in its cell on a clean face, where a film that grows is crowded and rough. Energies are electronic, with no zero-point energy unless they say so. The slab is Al32Ir32, with its lowest 32 atoms held, in a cell of 1.02 nm² by 25 Å, with a dipole correction. Its k-mesh is 2×2 shifted for structures and 3×3 for energies, which are extrapolated from a Gaussian smearing of 0.2 eV. Each energy had a search for lower electronic states. rev-vdW-DF2's also tested for a magnet, and the other methods have spin only where it found one. Wavenumbers are with the slab held still, so by the reduced mass the stretch of a bond to one of its atoms is too low, by up to about half where that atom is much the lighter. Reactants and products are each at their lowest found, and apart, from runs that aren't among those timed here. Atoms count as bonded within 1.22 times the sum of their covalent radii plus 0.1 Å, and hollows of different stacking aren't told apart.", "search": "The learned potential PET-MAD began 18 scans and 40 guesses with the bonds half made, and refined the lowest, which it also tried at 24 other places. Another learned potential climbed from 32 copies of the lowest tops. DFT tried 3 of the lowest paths, and a lower one may exist. Moves between sites and conformers are taken to be faster than the step. One calculator jumped between all these structures, which is the likely cause of any warning on its trajectory's energy.", "known_errors": ["Against 15 barriers of small molecules on Ru, Rh, Ir and NiAl, derived from measurements (three are those of functionals that match molecular beams, one of them RPBE), the mean absolute error was 0.41 eV (46% of the mean size) in rev-vdW-DF2, 0.50 (55%) in r²SCAN+rVV10, 0.35 (39%) in optB88-vdW and 0.16 (18%) in RPBE. On average rev-vdW-DF2 put the 7 from the gas 0.56 eV (77%) too low, the 5 splittings on the surface 0.29 eV (31%) too low and the 3 recombinations 0.28 eV (22%) too high. In rev-vdW-DF2, 29 differences between them of over 0.2 eV (0.87 on average) were 58% off, and 86% had the right sign. So rev-vdW-DF2 missed our pass mark (0.2 eV and 25%, with differences under 50% off and 85% right in sign). RPBE met it. Trends between faces are barely tested. No measured case had a halogen, a precursor or a large ligand, or was on Mo or a silicide.", "A random 162 steps were searched again on PET-MAD alone, about three times as hard and from another seed. In rev-vdW-DF2 its top was over 0.1 eV lower (about 14% of a typical barrier) in 24, and that much higher in 11. Only 10 of the lower ones were converged saddles that lead to the products, and those were at most 0.5 eV lower.", "As a test of the program alone, VASP made r²SCAN+rVV10 single points on the same structures for 1099 steps of smaller fragments without spin. Its barriers differed from our DFT code's by a mean 0.004 eV (0.6% of their mean size), and by at most 0.03."], "outcome": "The top is a saddle that was converged on DFT's forces, with a negative curvature along its mode. DFT relaxations from its two sides gave the structures before and after it. Those could stop at 0.05 eV/Å, so either may be a shelf and no true minimum.", "top_above_the_reactants_eV": {"rev-vdW-DF2": 0.89, "r²SCAN+rVV10": 0.89, "optB88-vdW": 0.95, "RPBE": 1.03, "range": "0.14 eV, 15% of their mean size (0.06 eV without RPBE)"}, "reaction_energy_eV": {"rev-vdW-DF2": -0.23, "r²SCAN+rVV10": -0.33, "optB88-vdW": -0.16, "RPBE": -0.18, "range": "0.17 eV, 76% of their mean size (0.17 eV without RPBE)", "signs": "agree"}, "rates": {"about": "By transition-state theory, at kT/h over the highest in free energy of the top and the two sides, with no tunnelling, diffusion or count of equivalent paths. Where two fragments meet, a constant is per site, and is to be multiplied by both coverages. The adsorbate's atoms vibrate harmonically on a rigid slab, with imaginary modes and those under 50 cm⁻¹ raised to that, which understates the entropy of what is loosely bound.", "°C": [200, 300, 400], "forward": {"rev-vdW-DF2_zero_point_change_to_the_top_eV": -0.14, "rev-vdW-DF2_prefactor_over_the_top_at_300_°C_per_s": "3.0e+12", "log10_rate_constant_per_s": {"rev-vdW-DF2": [4.5, 5.9, 6.9], "r²SCAN+rVV10": [4.4, 5.9, 6.9], "optB88-vdW": [3.8, 5.4, 6.5], "RPBE": [2.9, 4.6, 5.8], "range": [1.6, 1.3, 1.1], "range_without_RPBE": [0.7, 0.5, 0.4]}}, "backward": {"rev-vdW-DF2_zero_point_change_to_the_top_eV": 0.0, "rev-vdW-DF2_prefactor_over_the_top_at_300_°C_per_s": "6.9e+11", "log10_rate_constant_per_s": {"rev-vdW-DF2": [0.0, 2.0, 3.5], "r²SCAN+rVV10": [-1.2, 1.0, 2.6], "optB88-vdW": [0.0, 2.1, 3.5], "RPBE": [-1.1, 1.2, 2.7], "range": [1.2, 1.1, 0.9], "range_without_RPBE": [1.2, 1.1, 0.9]}}}, "in_rev-vdW-DF2": {"apart": {"CH3N(CH)CH2*": "C to 1 Ir (×2)", "CH3N(CH)CH*": "C to 1 Ir (×2)", "H*": "H to 1 Ir"}, "along_the_path": {"before": {"eV_against_the_top_on_the_structures_mesh": -0.91, "parting_C4–H6_Å": 1.1, "bonded": "C to 1 Ir (×2)"}, "top": {"eV_against_the_top_on_the_structures_mesh": 0.0, "parting_C4–H6_Å": 1.52, "bonded": "C to 1 Ir; C to 1 Al and 1 Ir; H to 1 Ir"}, "after": {"eV_against_the_top_on_the_structures_mesh": -0.47, "parting_C4–H6_Å": 2.44, "bonded": "C to 1 Ir; C to 1 Al and 1 Ir; H to 1 Ir"}}, "at_the_top": {"bonds_to_the_slab_Å": {"C1–Ir(s)": [1.98], "C4–Al(s)": [2.1], "C4–Ir(s)": [2.23], "H6–Ir(s)": [1.67]}, "own_bonds_Å": {"C1–N3": 1.33, "N3–C4": 1.43, "N3–C7": 1.46}, "bader_charge_e": -0.56, "bader_charges_e": {"C1": 0.34, "N3": -1.14, "C4": -0.26, "C7": 0.33}, "work_function_eV": {"clean": 5.22, "with_it": 3.96}, "d_band_centre_of_the_bonded_atoms_when_clean_eV": -1.69, "largest_move_of_a_slab_atom_Å": 0.17, "wavenumbers_cm-1": "845i 70 148 158 208 266 313 350 472 617 650 735 833 882 924 1045 1099 1123 1243 1319 1385 1429 1438 1477 1903 2945 3006 3017 3025 3054", "structure_Å": "C1 0.00 0.00 1.83; H2 0.29 0.79 2.52; N3 -0.24 -1.16 2.44; C4 -0.55 -2.33 1.67; H5 -0.60 -3.20 2.33; H6 -2.06 -2.15 1.56; C7 -0.13 -1.33 3.89; H8 0.60 -2.12 4.10; H9 -1.10 -1.60 4.31; H10 0.22 -0.39 4.33; Ir(s) -0.19 0.24 -0.13; Al(s) 0.78 -2.37 0.04; Ir(s) -1.90 -2.19 -0.10"}}, "run_times": ["a search for a fragment's poses with the learned potential PET-MAD (74 atoms): 350 s on 16 vCPUs (Intel Xeon).", "a search for a step's saddles with the learned potential PET-MAD (74 atoms): 329 s on 16 vCPUs (AMD EPYC).", "rev-vdW-DF2 search for a saddle and its ends in our DFT code, with the learned potential PET-MAD choosing the steps, 2 runs (74 atoms): 248 to 417 s each on 16 vCPUs (AMD EPYC).", "rev-vdW-DF2 relaxation of a slab in our DFT code (64 atoms): 18 s on 16 vCPUs (AMD EPYC).", "rev-vdW-DF2 single point on a slab in our DFT code, with a search for lower electronic states, 3 runs (64 to 74 atoms): 13 to 160 s each on 16 vCPUs (AMD EPYC).", "r²SCAN+rVV10 single point on a slab in our DFT code, with a search for lower electronic states, 2 runs (64 to 74 atoms): 79 to 82 s each on 16 vCPUs (AMD EPYC).", "optB88-vdW single point on a slab in our DFT code, with a search for lower electronic states, 2 runs (64 to 74 atoms): 30 to 45 s each on 16 vCPUs (AMD EPYC).", "RPBE single point on a slab in our DFT code, with a search for lower electronic states, 2 runs (64 to 74 atoms): 19 to 56 s each on 16 vCPUs (AMD EPYC, Intel Xeon).", "searches for saddles and their ends with a learned potential, and not DFT (74 atoms): 26 s on one shared H100.", "rev-vdW-DF2 force constants of an adsorbate by finite differences in our DFT code, 2 runs (74 atoms): 304 to 323 s each on 16 vCPUs (AMD EPYC)."]}